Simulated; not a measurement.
{"formula": "Sc2MgRh4Zn", "space_group": "R-3m", "property": "electric field gradients and quadrupole couplings", "method": {"name": "r²SCAN", "program": "dft", "known_error": "In our tests on 74 crystals, 83 quadrupole couplings of various elements lay typically 10% from the measured ones, and within 25% four times in five, though small ones can be far off."}, "notes": ["The gradients are for atoms at rest. Vzz is the tensor's principal value of largest size. A coupling is the size of eQVzz/h, for the isotope's tabulated quadrupole moment Q (Stone, IAEA, INDC(NDS)-0833, 2021). A site's number counts its element's sites in the structure's order."], "caution": "Some of these results are doubtful; see the notes after them.", "structure": {"cell": {"a": 4.41, "c": 21.625}, "sites": [["Sc", "6c", 0, 0, 0.2482], ["Mg", "3a", 0, 0, 0], ["Rh", "6c", 0, 0, 0.1261], ["Rh", "6c", 0, 0, 0.3763], ["Zn", "3b", 0, 0, 0.5]], "relaxed_in": "r²SCAN", "starting_structure": "a calculated one from the Alexandria database"}, "values": {"sites": {"Sc": {"Vzz_1e21_V_per_m2": 0.02}, "Mg": {"Vzz_1e21_V_per_m2": 0.11, "asymmetry": 0.0, "isotope": "25Mg", "quadrupole_coupling_size_MHz": 0.537, "highest_NQR_line_MHz": 0.161}, "Rh1": {"Vzz_1e21_V_per_m2": 2.79, "asymmetry": 0.0}, "Rh2": {"Vzz_1e21_V_per_m2": -2.75, "asymmetry": 0.0}, "Zn": {"Vzz_1e21_V_per_m2": -0.36, "asymmetry": 0.0, "isotope": "67Zn", "quadrupole_coupling_size_MHz": 1.07, "highest_NQR_line_MHz": 0.321}}}, "ground_state": {"method": "r²SCAN", "program": "dft", "energy_above_hull_meV_per_atom": 3, "magnetic_order": "none"}, "notes_on_the_results": {"notes": ["At Mg, Rh1, Rh2 and Zn, a coarser mesh of k-points may change the gradient by up to a quarter, or by 0.04 × 10²¹ V/m² where it is small.", "At Sc the asymmetry comes out as 0.00, with Vzz along c (towards a neighbouring Rh), and 45Sc's coupling and highest NQR line as 0.085 and 0.018 MHz. Only Vzz is given as a value, and it shows only that the gradient is near zero, since in a metal so small a one may be mostly the k-mesh's noise."]}, "run_times": {"this_property": ["r²SCAN single point with electric field gradients, 2 runs (8 atoms): 13 s (1,728 k-points) and 17 s (4,000 k-points) on 16 vCPUs (AMD EPYC)."]}}